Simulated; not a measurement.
{"formula": "ErCu4Al8", "space_group": "I4/mmm", "property": "dilute substitutional solute", "of": {"solute": "Ta"}, "method": {"name": "r²SCAN supercell, relaxed in a fixed cell and corrected for its strain", "program": "our DFT code", "known_error": "In pure non-magnetic metals, plain r²SCAN missed 22 measured heats of solution by 0.13 eV on average and up to 0.5, 32 changes of volume by 0.6 Å³ and up to 3.8, with transition metals' the worst, and 18 bindings with a vacancy by 0.07 eV and up to 0.2, and all three heats at saturation were 0.3 to 0.7 eV too high; no compound was checked."}, "notes": ["One atom of Ta took the place of one of Al or Cu or Er in a supercell of 52 atoms that repeats every 10.1 Å, and the atoms were relaxed in the fixed cell. Each of four unlike sites was calculated.", "No site between the atoms was calculated. Each cell was relaxed again after the Ta had been pushed 0.3 Å off its place, so that no symmetry could hold it. That gained no more than 0.02 eV. A lower form may still have been missed. Zero-point motion and the entropy of vibrations are left out. The 4f electrons of Er are held in the core, so their moments are left out, and their number can't change.", "An element's sites are numbered in the order in which the structure lists them.", "The remaining notes are on the crystal's structure and ground state.", "Er is calculated as trivalent, with its 4f electrons held in the core, so their moment and levels are left out. Its PAW file is pslibrary's, regenerated with an added f projector that was set by agreement with VASP."], "structure": {"cell": {"a": 8.725, "c": 5.078}, "sites": [["Er", "2a", 0, 0, 0], ["Cu", "8f", 0.25, 0.25, 0.25], ["Al", "8i", 0.348, 0, 0], ["Al", "8j", 0.2815, 0.5, 0]], "relaxed_in": "r²SCAN", "starting_structure": "a calculated one from the Materials Project"}, "values": {"replaces": "Al", "site": ["Al", "8i", 0.348, 0, 0], "heat_of_solution_from_its_element_eV": 0.51, "chemical_potential_of_the_replaced_atom_for_that_heat_from_its_element_eV": -0.06, "heat_of_solution_at_saturation_eV": 1.81, "change_of_volume_Å3_per_solute_atom": 4.4}, "ground_state": {"method": "r²SCAN", "program": "our DFT code", "energy_above_hull_meV_per_atom": 0, "magnetic_order_without_4f_moments": "none"}, "notes_on_the_results": {"notes": ["Its heat of solution on Al1 is 0.51 eV, counted from bcc Ta (space group Im-3m). That is for the growth of the host that favours the solute most, with a chemical potential, counted from the element at 0 K, of −0.06 eV for Al, in equilibrium with solid ErAl₃ from the Materials Project and solid ErCu₅Al₇ (structure by analogy). The heat would be 0.59 eV on Cu, 0.98 eV on Er and 1.20 eV on Al2, in the growth that favours each. So those differences needn't be site preferences. The Ta prefers the site of Al1 to that of Cu by 0.15 eV where the host is grown poorest in Al, and the site of Al1 to that of Cu by 0.02 eV where it is poorest in Cu or Er. At saturation the heat on Al1 is 1.81 eV, with chemical potentials, counted from the elements at 0 K, of −1.30 eV for Ta and −0.06 eV for Al, in equilibrium with solid ErAl₃ from the Materials Project, solid ErCu₅Al₇ (structure by analogy) and solid TaAl₃ from the Materials Project. That heat depends on how stable solid ErCu₅Al₇ really is, for which only a predicted structure was used. The higher the heat at saturation, the less dissolves.", "With the Ta on Al1, relaxing moves the nearest atoms: 9 Al by between 0.11 Å inwards and 0.06 Å outwards; 4 Cu by 0.07 Å outwards; 1 Er by 0.02 Å inwards. The Ta ends 0.12 Å off the site, and as nearest neighbours has 9 Al at 2.60 to 3.00 Å, 4 Cu at 2.78 Å and 1 Er at 3.14 Å. By the cell's stress and the host's bulk modulus, each atom of Ta would swell the crystal by 4.4 Å³, or 30% of a mean atom's volume. The Ta has next to no moment.", "On Cu the Ta would change the volume by +14.5 Å³, and has 8 Al at 2.59 to 2.68 Å and 2 Cu at 2.64 Å. On Er it would change the volume by −10.2 Å³, and has 12 Al at 2.94 to 3.13 Å and 8 Cu at 3.33 Å. On Al2 it would change the volume by +7.5 Å³, and has 4 Cu at 2.65 Å, 6 Al at 2.69 to 2.75 Å and 2 Er at 3.15 Å."]}, "run_times": {"this_property": ["Choice of a supercell: 2 s on 16 vCPUs (AMD EPYC).", "Our DFT code, r²SCAN single point, 11 runs: from 9 s (13 atoms, 768 k-points) to 2.7 min (52 atoms, 192 k-points) on 16 vCPUs, summing to 10 min.", "Our DFT code, r²SCAN relaxation in a fixed cell, 12 runs (52 atoms, 3×3×3 k-mesh): from 20 s (4 steps) to 2.2 min (5 steps) on 16 vCPUs (Intel Xeon), summing to 9.9 min.", "Together these used 5.4 vCPU-hours.", "Its runs, timed or not, include those on the perfect crystal, but not any shared ones behind its elements' energies and its competing phases."]}}